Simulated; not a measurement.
{"formula": "Nb", "space_group": "Im-3m", "property": "the elastic constants, and the bulk, shear and Young's moduli", "method": {"name": "small strains, starting from the crystal as relaxed in revTPSS", "program": "VASP 6.6.1", "run_in": "revTPSS", "as_run": ["VASP strained the relaxed crystal, in revTPSS."], "in_general": "The cell is strained slightly along each independent direction, its atoms are relaxed, and the elastic constants are read from the stresses, in the ground state's own method and magnetic order. The moduli are Hill's means for a dense polycrystal at 0 K. They say how a perfect crystal gives at first, and nothing of when it yields or breaks. Our DFT code, VASP or ABINIT gives the forces and stresses, and our own scripts fit the constants to them. Outside our DFT code they also relax the atoms, and they correct VASP's stress for its cutoff."}, "notes": ["VASP strained the relaxed crystal, in revTPSS."], "values": {"bulk_modulus_in_GPa": 182, "shear_modulus_in_GPa": 34, "Young's_modulus_in_GPa": 95}, "structure": {"cell": {"a": 3.285}, "sites": [["Nb", "2a", 0, 0, 0]], "relaxed_in": "revTPSS", "starting_structure": "a measured one from the Crystallography Open Database"}, "notes_on_the_results": {"notes": ["Elastic constants in GPa (atoms relaxed under strains of about 2%): C₁₁ = 258, C₁₂ = 143, C₄₄ = 23.2.", "A polycrystal, by Hill's mean: bulk modulus 182 GPa, shear modulus 33.7 GPa, Young's modulus 95.3 GPa, Poisson's ratio 0.41."]}, "run_times": {"this_calculation": ["The learned potential PET-OMat, finite-difference Hessian to precondition DFT's relaxation, 2 runs (1 atom): 1 s each on 4 vCPUs (Intel Xeon).", "VASP, revTPSS relaxation in a fixed cell for the elastic constants, 2 runs (1 atom, 29×29×29 k-mesh, 1 step): 2.0 to 3.0 min each on 16 vCPUs (AMD EPYC).", "Together these used 80 vCPU-minutes."]}}